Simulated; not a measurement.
{"series": "surface segregation, as the cover changes (dopant: C; crystal: Ge; face: (001)-2×1; in a cell of four dimers)", "what_changes": "the cover", "about": "These values are gathered from the members' own records, and the series may have further members that aren't given here. A pair of members is compared in the methods that have both. The methods disagree on it if two put it in opposite orders, each by more than any stated margin, and it's otherwise too close to tell if one is within that margin. Signs are counted likewise. A percentage is null where the mean size is within the margin. Agreement between methods doesn't show that they're right.", "quantities": [{"quantity": "the segregation energy from a deep layer to the lowest site in the outermost layer of the atoms that it replaces, with any cover left in place, in eV", "methods_and_checks": ["Plane-wave PAW DFT on slabs in the DFT code, with no zero-point terms. The structures were relaxed with r²SCAN+rVV10, and any other method is a single point on those. This sort of step missed our check against measurements. Against 6 measured segregation enthalpies on Si(001) and Ge(001), r²SCAN+rVV10 was off by 0.29 eV on average (53% of their mean size), and too low in 4. On the same structures the error was 0.30 eV (53%) in HSE06-D3(BJ), 0.26 eV (47%) in rev-vdW-DF2, 0.28 eV (51%) in RPBE. Of 9 differences over 0.3 eV between those cases, r²SCAN+rVV10 had the right sign in 8, and was off by 0.39 eV (72%) on average. The references are all one laboratory's, from growth that may not have reached equilibrium, and no compound was checked. RPBE has no dispersion term, so can put a state that dispersion binds, as it does a large adsorbed molecule, far too high. The methods' agreement is therefore also counted without it. "], "members": [{"member": "Cl", "r²SCAN+rVV10": 0.16, "HSE06-D3(BJ)": 0.11, "rev-vdW-DF2": 0.14, "RPBE": 0.14}, {"member": "H", "r²SCAN+rVV10": -1.28, "HSE06-D3(BJ)": -1.38, "rev-vdW-DF2": -1.2, "RPBE": -1.28}, {"member": "none", "r²SCAN+rVV10": -0.51, "HSE06-D3(BJ)": -0.46, "rev-vdW-DF2": -0.28, "RPBE": -0.3}], "agreement": {"margin": 0.03, "all methods but RPBE": {"on_each_member's_sign": {"agree": 3, "disagree": 0}, "on_each_pair's_order": {"agree": 3, "disagree": 0}}, "all methods": {"on_each_member's_sign": {"agree": 3, "disagree": 0}, "on_each_pair's_order": {"agree": 3, "disagree": 0}}, "HSE06-D3(BJ) against r²SCAN+rVV10": {"on_each_member's_sign": {"agree": 3, "disagree": 0}, "on_each_pair's_order": {"agree": 3, "disagree": 0}, "mean_difference": -0.0333, "mean_absolute_difference_as_percent_of_the_mean_size": 10.3, "mean_absolute_difference_in_changes_between_members_as_percent_of_their_mean_size": 10.4}, "rev-vdW-DF2 against r²SCAN+rVV10": {"on_each_member's_sign": {"agree": 3, "disagree": 0}, "on_each_pair's_order": {"agree": 3, "disagree": 0}, "mean_difference": 0.0967, "mean_absolute_difference_as_percent_of_the_mean_size": 16.9, "mean_absolute_difference_in_changes_between_members_as_percent_of_their_mean_size": 17.4}, "RPBE against r²SCAN+rVV10": {"on_each_member's_sign": {"agree": 3, "disagree": 0}, "on_each_pair's_order": {"agree": 3, "disagree": 0}, "mean_difference": 0.0633, "mean_absolute_difference_as_percent_of_the_mean_size": 11.8, "mean_absolute_difference_in_changes_between_members_as_percent_of_their_mean_size": 16.0}}}, {"quantity": "the segregation energy from a deep layer to the lowest site in the second outermost layer of the atoms that it replaces, with any cover left in place, in eV", "methods_and_checks": ["Plane-wave PAW DFT on slabs in the DFT code, with no zero-point terms. The structures were relaxed with r²SCAN+rVV10, and any other method is a single point on those. This sort of step missed our check against measurements. Against 6 measured segregation enthalpies on Si(001) and Ge(001), r²SCAN+rVV10 was off by 0.29 eV on average (53% of their mean size), and too low in 4. On the same structures the error was 0.30 eV (53%) in HSE06-D3(BJ), 0.26 eV (47%) in rev-vdW-DF2, 0.28 eV (51%) in RPBE. Of 9 differences over 0.3 eV between those cases, r²SCAN+rVV10 had the right sign in 8, and was off by 0.39 eV (72%) on average. The references are all one laboratory's, from growth that may not have reached equilibrium, and no compound was checked. RPBE has no dispersion term, so can put a state that dispersion binds, as it does a large adsorbed molecule, far too high. The methods' agreement is therefore also counted without it. "], "members": [{"member": "Cl", "r²SCAN+rVV10": -0.45, "HSE06-D3(BJ)": -0.47, "rev-vdW-DF2": -0.43, "RPBE": -0.42}, {"member": "H", "r²SCAN+rVV10": -0.35, "HSE06-D3(BJ)": -0.4, "rev-vdW-DF2": -0.37, "RPBE": -0.41}, {"member": "none", "r²SCAN+rVV10": -0.33, "HSE06-D3(BJ)": -0.25, "rev-vdW-DF2": -0.38, "RPBE": -0.39}], "agreement": {"margin": 0.03, "all methods but RPBE": {"on_each_member's_sign": {"agree": 3, "disagree": 0}, "on_each_pair's_order": {"agree": 2, "disagree": 0, "too_close_to_tell": 1}}, "all methods": {"on_each_member's_sign": {"agree": 3, "disagree": 0}, "on_each_pair's_order": {"agree": 0, "disagree": 0, "too_close_to_tell": 3}}, "HSE06-D3(BJ) against r²SCAN+rVV10": {"on_each_member's_sign": {"agree": 3, "disagree": 0}, "on_each_pair's_order": {"agree": 2, "disagree": 0, "too_close_to_tell": 1}, "mean_difference": 0.00333, "mean_absolute_difference_as_percent_of_the_mean_size": 13.3, "mean_absolute_difference_in_changes_between_members_as_percent_of_their_mean_size": 108.3}, "rev-vdW-DF2 against r²SCAN+rVV10": {"on_each_member's_sign": {"agree": 3, "disagree": 0}, "on_each_pair's_order": {"agree": 2, "disagree": 0, "too_close_to_tell": 1}, "mean_difference": -0.0167, "mean_absolute_difference_as_percent_of_the_mean_size": 8.0, "mean_absolute_difference_in_changes_between_members_as_percent_of_their_mean_size": 58.3}, "RPBE against r²SCAN+rVV10": {"on_each_member's_sign": {"agree": 3, "disagree": 0}, "on_each_pair's_order": {"agree": 0, "disagree": 0, "too_close_to_tell": 3}, "mean_difference": -0.03, "mean_absolute_difference_as_percent_of_the_mean_size": 13.3, "mean_absolute_difference_in_changes_between_members_as_percent_of_their_mean_size": 75.0}}}]}